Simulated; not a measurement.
{"formula": "Ag2SnGeS4", "space_group": "Pmn2_1", "property": "Seebeck coefficient against doping and temperature", "of": {"carriers": "holes"}, "method": {"name": "Boltzmann equation at a constant relaxation time, on HSE06's bands with spin–orbit coupling, as our own script fitted them to its levels and r²SCAN's", "program": "The DFT code and BoltzTraP2 26.3.1", "known_error": "In our only tests with gaps over 1 eV in r²SCAN, on three oxides and TiCoSb, whose gaps reach 2.2 eV, it fell short of all 14 measured coefficients, typically by a third. Our checks add no k-points between the lines that a note describes, so a value can occasionally be off by several times what they show, above all where many bands cross near an edge, as in a supercell."}, "notes": ["Each mass is that of one parabolic band with as many holes and the same conductivity or Seebeck coefficient.", "While one sign of carrier conducts, the coefficient depends on how the relaxation time changes with energy, and not on its length. The second set of values has scattering in proportion to the density of states, which in doped crystals missed measurements by more, nearly always falling short, and sometimes had the wrong sign.", "The highest power factor is sought among the dopings of 10¹⁷ to 10²¹ per cm³ that give the coefficient the carriers' own sign, and leave the Fermi level within 0.5 eV of the gap.", "Doping only moves the Fermi level in the static crystal's bands, which is crude at 10²¹ per cm³. Phonon drag and polarons are left out, and whether the crystal can be so doped or so heated isn't calculated.", "The remaining notes are on the crystal's structure and ground state.", "r²SCAN puts Cu's and Ag's filled d levels too high, so such a compound's gap is typically 0.6 to 1.1 eV too narrow, and can close."], "caution": "Some of these results are doubtful; see the notes after them.", "structure": {"cell": {"a": 9.177, "b": 6.549, "c": 6.229}, "sites": [["Ag", "4b", 0.2464, 0.2007, 0], ["Sn", "2a", 0, 0.7357, 0.0324], ["Ge", "2a", 0, 0.3385, 0.4964], ["S", "2a", 0, 0.347, 0.1324], ["S", "2a", 0, 0.663, 0.6123], ["S", "4b", 0.2037, 0.1863, 0.5945]], "relaxed_in": "r²SCAN", "starting_structure": "a calculated one from the Alexandria database"}, "values": {"net_doping_per_cm3": [1e+18, 1e+19, 1e+20, 1e+21], "seebeck_coefficient_microvolt_per_K": {"300 K": [586, 388, 198, 48], "600 K": [662, 464, 267, 89], "900 K": [702, 503, 306, 115]}, "seebeck_coefficient_with_scattering_by_density_of_states_microvolt_per_K": {"300 K": [514, 321, 159, 28], "600 K": [622, 424, 233, 60], "900 K": [666, 468, 271, 84]}, "seebeck_coefficient_by_axis_microvolt_per_K": {"a": {"300 K": [586, 389, 199, 51], "600 K": [664, 466, 270, 91], "900 K": [703, 505, 308, 116]}, "b": {"300 K": [590, 393, 199, 31], "600 K": [651, 453, 255, 63], "900 K": [684, 485, 287, 93]}, "c": {"300 K": [null, null, null, null], "600 K": [null, null, null, null], "900 K": [null, null, null, null]}}, "conductivity_over_relaxation_time_1e18_per_ohm_m_s": {"300 K": [0.059, 0.59, 5.9, 52], "600 K": [0.056, 0.56, 5.5, 49], "900 K": [0.051, 0.51, 5.0, 45]}, "conductivity_over_relaxation_time_by_axis_1e18_per_ohm_m_s": {"a": {"300 K": [0.15, 1.5, 15, 130], "600 K": [0.14, 1.4, 14, 130], "900 K": [0.13, 1.3, 13, 120]}, "b": {"300 K": [0.025, 0.25, 2.5, 19], "600 K": [0.023, 0.23, 2.2, 17], "900 K": [0.019, 0.19, 1.9, 15]}, "c": {"300 K": [null, null, null, null], "600 K": [null, null, null, null], "900 K": [null, null, null, null]}}, "fermi_level_below_the_valence_band_top_eV": {"300 K": [-0.1, -0.04, 0.03, 0.19], "600 K": [-0.27, -0.15, -0.02, 0.18], "900 K": [-0.45, -0.27, -0.09, 0.16]}, "conductivity_mass_in_electron_masses": {"300 K": [0.47, 0.47, 0.48, 0.55], "600 K": [0.51, 0.51, 0.51, 0.58], "900 K": [0.55, 0.55, 0.56, 0.63]}, "seebeck_mass_in_electron_masses": {"300 K": [2.0, 2.0, 2.0, 1.6], "600 K": [1.8, 1.8, 1.8, 1.6], "900 K": [1.7, 1.7, 1.6, 1.4]}, "highest_power_factor_over_relaxation_time_1e10_W_per_m_K2_s": {"300 K": 24, "600 K": 51, "900 K": 70}, "doping_at_that_power_factor_per_cm3": {"300 K": 2e+20, "600 K": 4e+20, "900 K": 5e+20}, "seebeck_coefficient_at_that_power_factor_microvolt_per_K": {"300 K": 156, "600 K": 164, "900 K": 173}, "gap_of_these_bands_eV": 2.17}, "ground_state": {"method": "r²SCAN", "program": "dft", "energy_above_hull_meV_per_atom": 11, "magnetic_order": "none"}, "notes_on_the_results": {"notes": ["The bands are r²SCAN's, corrected by a fit to HSE06's own levels at 38 k-points. Near the edges the fit misses a point that is left out of it by about 4 meV, on average.", "The bands have a gap of 2.17 eV, against a gap of 1.75 eV in r²SCAN with spin–orbit coupling.", "Within 0.3 eV of their top, the valence bands have maxima at the zone-boundary point k = (0.5, 0.5, 0.5) (one valley) and at the zone-boundary point k = (0.5, 0.5, 0.5) (one valley, 0.02 eV lower). Here k is in the reciprocal axes of the conventional cell. Valleys with a barrier of under 15 meV between them count as one. Where two bands cross, the interpolation can make the crossing look like a valley.", "The sums count the calculated bands' states within 1.2 eV of the band edges, with BoltzTraP2's limit on the Fermi function's argument (fd._FD_XMAX) set to 60. For the second set, our script finds the mean squared velocity at each energy in bins of 0.005 meV, on up to eight randomly shifted k-meshes.", "BoltzTraP2 interpolated the bands from 2,095 k-points that symmetry leaves distinct, and misses further points near the edges by about 1 meV. The crystal's lattice planes lie up to 9.2 Å apart, so each k-point near a band edge was put on a line of 12 across the zone, at right angles to those planes. As a check, the sums were repeated with lines of half as many, and with a Fourier series that is smoother from one line to the next, each time with other random shifts. That changes the given tables of Seebeck coefficients and conductivities by 4% or less, with a coefficient's size taken as at least 86 μV/K and at most 500. Any that it changes by over 5%, or doesn't give, is null, as is an axis's coefficient wherever its conductivity is. So is any mass or power factor that rests on one, or itself changes by over 10%, or whose best doping isn't settled. The values along an axis are null wherever it conducts under 2% as well as the best, since the fit's errors of a few meV can exceed the bands' own dispersion along it.", "The values without an axis are for grains of all orientations side by side. It can conduct under 5% as well along c as it does at best, so the coefficient there is of little use."]}, "run_times": {"this_property": ["r²SCAN+SOC single point with band energies, 13 runs (16 atoms, 24 k-points): from 12 s (bands at 4 k-points) to 2.5 min (bands at 84 k-points) on 16 vCPUs, summing to 16 min.", "Gaussian-process model of a hybrid's correction to the bands, 3 runs: 9 to 10 s each on 4 vCPUs (Intel Xeon), summing to 28 s.", "HSE06+SOC single point with band energies, 5 runs (16 atoms, 18 k-points, bands at 6 k-points, light settings): 2.0 to 6.1 min each on 32 vCPUs (Intel Xeon), summing to 18 min.", "r²SCAN+SOC single point with band energies, 19 runs (16 atoms, 24 k-points): from 91 s to 3.0 min (both of those: bands at 83 k-points) on 16 vCPUs (Intel Xeon), summing to 41 min.", "BoltzTraP2, band interpolation and Boltzmann transport, 3 runs (16 atoms, 26 bands): from 49 s to 75 s (both of those: 2,095 irreducible k-points) on 4 vCPUs (AMD EPYC), summing to 3.2 min.", "BoltzTraP2, band interpolation and search for valleys (16 atoms, 26 bands, 530 irreducible k-points): 11 s on 4 vCPUs (AMD EPYC).", "Together these used 25 vCPU-hours."]}}